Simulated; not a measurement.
{"formula": "K2NiMo2O8", "space_group": "Cmce", "property": "effective masses", "method": {"name": "r²SCAN+U without spin–orbit coupling or phonons, as the bare bands' conductivity masses, averaged over each edge's carriers at 300 K", "program": "The DFT code and BoltzTraP2 26.3.1"}, "notes": ["A carrier's mass is the harmonic mean over directions.", "The distance to the next band is the least at one k-point, among the states within 0.1 eV of the edge.", "The moments are held in their order, which a real crystal may have lost at 300 K. Another order, even of nearly the same energy, can halve or double a heavy mass.", "Values are capped at 50 mₑ. A heavier mass is only rough, and the interpolation's noise can make it far too light.", "These masses can depend strongly on the U, and with the same U two codes differed by a quarter in one of our tests. Real carriers in such a crystal may hop as small polarons, which are left out.", "Coordinates of k are in the reciprocal axes of the conventional cell.", "The remaining notes are on the crystal's structure and ground state.", "In our tests on oxides of divalent Mn or Ni, the gap in r²SCAN with a U was mostly too narrow, by up to 1.8 eV.", "r²SCAN+U can choose the wrong magnetic order, or give one to a crystal that really has none."], "caution": "Some of these results are doubtful; see the notes after them.", "structure": {"cell": {"a": 8.467, "b": 19.031, "c": 10.88}, "sites": [["K", "8e", 0.25, 0.2135, 0.25], ["K", "8f", 0, 0.1306, 0.5688], ["Ni", "8d", 0.1789, 0, 0], ["Mo", "8f", 0, 0.0304, 0.2831], ["Mo", "8f", 0, 0.1571, 0.9686], ["O", "8f", 0, 0.0029, 0.8731], ["O", "8f", 0, 0.1221, 0.2923], ["O", "8f", 0, 0.1843, 0.8137], ["O", "8f", 0, 0.233, 0.0604], ["O", "16g", 0.1627, 0.0028, 0.6358], ["O", "16g", 0.1759, 0.1091, 0.004]], "relaxed_in": "r²SCAN+U (U = 2.4 eV on Ni and 2.7 eV on Mo)", "starting_structure": "a measured one from the Crystallography Open Database"}, "values": {"electron_mass_mₑ": 7.1, "electron_masses_by_direction_mₑ": {"along c": 4.4, "along a": 5.2, "along b": "over 50"}, "electron_density_of_states_mass_mₑ": 9.0, "effective_density_of_conduction_states_at_300_K_per_cm3": 6.7e+20, "conduction_bottom_at": "zone-boundary point k = (0, 1, 0)", "distance_to_the_next_conduction_band_of_its_spin_eV": 0.0, "hole_mass_mₑ": 31, "hole_masses_by_direction_mₑ": {"along c": 19, "along a": 37, "along b": "over 50"}, "hole_density_of_states_mass_mₑ": 12, "effective_density_of_valence_states_at_300_K_per_cm3": 1.1e+21, "valence_top_at": "zone-boundary point k = (0, 1, 0)", "distance_to_the_next_valence_band_of_its_spin_eV": 0.0}, "ground_state": {"method": "r²SCAN+U", "program": "dft", "energy_above_hull_meV_per_atom": 4, "magnetic_order": "antiferromagnetic"}, "notes_on_the_results": {"notes": ["Electrons, whose edge lies at the zone-boundary point k = (0, 1, 0): 4.38 mₑ along c, 5.25 along a and 870 along b, with a harmonic mean of 7.14. Their density-of-states mass, with all bands and valleys, is 8.97 mₑ. At the edge's own wavevector, the next band of its spin lies 0.02 eV higher. Among the states within 0.1 eV of the edge, that vertical distance falls to zero.", "Holes, whose edge lies at the zone-boundary point k = (0, 1, 0): 19.4 mₑ along c, 36.8 along a and 58 along b, with a harmonic mean of 31.3. Their density-of-states mass, with all bands and valleys, is 12.2 mₑ. At the edge's own wavevector, the next band of its spin lies 0.08 eV lower. Among the states within 0.1 eV of the edge, that vertical distance falls to zero.", "A check of the slopes at some points suggests that the interpolation makes the electrons about 8% too light."], "on_the_method": {"known_error": "We have no test on magnets or on bands as narrow as its electrons' and holes', whose masses depend strongly on the functional and the U, and whose real carriers often hop as small polarons."}}, "run_times": {"this_property": ["r²SCAN+U single point with band energies, 9 runs (52 atoms, 48 k-points, spin-polarised): from 69 s (bands at 1 k-point) to 8.5 min (bands at 160 k-points) on 16 vCPUs (AMD EPYC), summing to 41 min.", "BoltzTraP2, band interpolation and Boltzmann transport (52 atoms, 36 bands, 360 irreducible k-points): 7 s on 4 vCPUs (AMD EPYC).", "Together these used 11 vCPU-hours."]}}